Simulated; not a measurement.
{"formula": "La3CBr5", "space_group": "P-1", "property": "orbital make-up of the electronic states", "method": {"name": "r²SCAN+rVV10, with Löwdin's projections of the states", "program": "our DFT code", "known_error": "In our tests on 61 crystals, our DFT code and VASP agreed within 0.05 eV on a centre and 1 point on a share nine times in ten, but another choice of orbitals often changes a share by 10 to 60% of itself, and typically moves a centre by 0.1 eV, or by 0.3 for an early metal's d and 0.7 for a metal's p."}, "notes": ["Our DFT code projects the states on free atoms' orbitals, made orthogonal by Löwdin's method, and our own script averages over energy, so counts and shares are approximate.", "A shell's centre is the mean energy of the middle 80% of its filled states, over all its element's atoms, and its marks are the means around their 10% and 90% points. Its count includes its share of the bonds, so a formally empty shell has one too.", "Energies are from the valence-band top, and states are counted down to −12 eV, or −17 for La 5d, C 2p and Br 4p. A shell may have gaps between its marks, so its centre is a mean and needn't be a level. Weight in a distant band can pull a mark far out, and the centre too.", "The shares of the highest filled and the lowest empty state are means over any states that are degenerate with them. Those within 0.3 eV can differ, since a flatter band nearby can outweigh that state.", "The rest of the states lies in shells that aren't named, such as most elements' outer s, or in no orbital, as between the atoms. Most metals' empty p shells aren't projected on, so their neighbours' counts and shares take in part of that weight.", "The d shell of La is wide enough to take in part of the neighbours' states, so its weight in the filled states can be too high.", "The f shell of La is empty in the free atom, so its count is mixed in from other states, and its weight in the filled states depends much on the projection.", "r²SCAN puts the empty f levels of La too low, so their share of the lowest empty states can be too high.", "These states are calculated without spin–orbit coupling, which would split Br 4p."], "caution": "The crystal's structure or ground state is in some doubt; see the notes after the results.", "values": {"filled_shells": {"La 5d": {"electrons_per_atom": 1.8, "centre_eV": -3.8, "lower_mark_eV": null, "upper_mark_eV": -0.4}, "La 4f": {"electrons_per_atom": 0.2, "centre_eV": -3.55, "lower_mark_eV": -5.7, "upper_mark_eV": -1.0}, "C 2p": {"electrons_per_atom": 3.0, "centre_eV": -3.93, "lower_mark_eV": null, "upper_mark_eV": -1.5}, "Br 4p": {"electrons_per_atom": 5.3, "centre_eV": -5.06, "lower_mark_eV": -6.0, "upper_mark_eV": -4.2}}, "shares_within_0.3_eV_of_the_valence_band_top_percent": {"La 5d": 89, "La 4f": 5, "Br 4p": 3, "the rest": 3}, "shares_within_0.3_eV_of_the_conduction_band_bottom_percent": {"La 5d": 59, "La 4f": 25, "Br 4p": 10, "the rest": 6}, "shares_of_the_highest_filled_state_percent": {"La 5d": 87, "La 4f": 8, "Br 4p": 2, "the rest": 3}, "shares_of_the_lowest_empty_state_percent": {"La 5d": 64, "La 4f": 20, "Br 4p": 10, "the rest": 5}}, "structure": {"cell": {"a": 7.726, "b": 9.174, "c": 9.218, "alpha": 108.88, "beta": 98.2, "gamma": 106.72}, "sites": [["La", "2i", 0.0243, 0.2109, 0.414], ["La", "2i", 0.1139, 0.5422, 0.2643], ["La", "2i", 0.4, 0.6629, 0.7101], ["C", "2i", 0.0928, 0.536, 0.5479], ["Br", "2i", 0.098, 0.8756, 0.3191], ["Br", "2i", 0.1659, 0.2191, 0.1286], ["Br", "2i", 0.2629, 0.5832, 0.9718], ["Br", "2i", 0.3635, 0.9873, 0.7898], ["Br", "2i", 0.4531, 0.3185, 0.5858]], "relaxed_in": "r²SCAN+rVV10", "starting_structure": "a guess, made by putting other elements into another crystal's structure, and relaxing or resizing it with learned potentials"}, "ground_state": {"method": "r²SCAN+rVV10", "program": "our DFT code", "energy_above_hull_meV_per_atom": 13, "magnetic_order": "none"}, "notes_on_the_results": {"notes": ["Part of La 5d lies far down, among the s bands, which pull its lower mark down to −7.9 eV, so that isn't given as a value.", "Part of C 2p lies far down, among the s bands, which pull its lower mark down to −8.6 eV, so that isn't given as a value.", "The remaining notes are on the crystal's structure and ground state.", "The crystal lies 13 meV per atom above another structure of this formula, one from the Materials Project in space group C2/c.", "In r²SCAN+rVV10, a gap as narrow as this crystal's is often half the real one, or less."]}, "run_times": {"this_property": ["Our DFT code, r²SCAN+rVV10 single point with density of states (18 atoms, 4×4×4 k-mesh, 392-point k-mesh for the density of states): 2.5 min on 16 vCPUs (Intel Xeon)."]}}